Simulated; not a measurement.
{"formula": "CoCrTe4", "space_group": "P2/m", "property": "altermagnetism and spin splitting", "method": {"name": "r²SCAN+rVV10", "program": "dft", "known_error": "Its classing of a given order agreed with a second analysis for all 137 antiferromagnets in our tests, so it is as sure as the calculated order and structure."}, "notes": ["These values belong to the calculated collinear order, which may well not be the real one, and another order would have others.", "The values leave out spin–orbit coupling.", "The remaining notes are on the crystal's structure and ground state.", "r²SCAN+rVV10 can give a metal moments that are too large, or that the real one lacks, and can choose the wrong order."], "values": {"is_altermagnet": false, "largest_spin_moment_within_a_sphere_μB": 2.98}, "structure": {"cell": {"a": 5.787, "b": 3.796, "c": 6.627, "beta": 89.29}, "sites": [["Co", "1a", 0, 0, 0], ["Cr", "1f", 0, 0.5, 0.5], ["Te", "2m", 0.2561, 0, 0.6784], ["Te", "2n", 0.237, 0.5, 0.1494]], "relaxed_in": "r²SCAN+rVV10", "starting_structure": "a calculated one from the Alexandria database"}, "ground_state": {"method": "r²SCAN+rVV10", "program": "dft", "energy_above_hull_meV_per_atom": 54, "magnetic_order": "antiferromagnetic"}, "notes_on_the_results": {"notes": ["In the calculated order, spins are parallel out to 3.80 Å, and opposed in all of the Cr–Cr pairs at 5.79 Å and in none at 6.63 Å. The real crystal's pattern can be another.", "It isn't an altermagnet, since a translation takes one spin's atoms to the other's, which makes the two spins' bands the same at every k-point. None of the orders that were searched is one."]}}